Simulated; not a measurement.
{"formula": "CdS", "space_group": "F-43m", "property": "a calculation that gave no result", "of": {"calculation": "a search for hops corrected by DFT", "settings": {"ion": "S", "by": "vacancy", "directions": 1}}, "method": {"name": "a search for hops corrected by DFT, for the crystal as relaxed in r²SCAN", "program": "UPET 0.3.1, and the DFT code"}, "notes": ["The remaining notes are on the crystal's structure and ground state.", "The gap in r²SCAN is typically 20 to 30% too narrow, by our tests."], "structure": {"cell": {"a": 5.878}, "sites": [["Cd", "4a", 0, 0, 0], ["S", "4c", 0.25, 0.25, 0.25]], "relaxed_in": "r²SCAN", "starting_structure": "a measured one from the Crystallography Open Database"}, "ground_state": {"method": "r²SCAN", "program": "dft", "energy_above_hull_meV_per_atom": 0, "magnetic_order": "none"}, "notes_on_the_results": {"notes": ["No barrier is given for S by vacancies, since DFT moves the vacancy's atoms so far from the learned potential's places that it may be another one. The search ran in the learned potential PET-MAD, in a supercell of 54 atoms that repeats every 12.5 Å, with the crystal's lattice held. The vacancy is made by removing S²⁻, against a uniform background charge. Energies are counted from the vacancy's lowest form, and the potential's values, in the same supercell, are in brackets. Those come from structures that the potential relaxed and DFT didn't. The hop calculated in r²SCAN is one of 4.16 Å along ⟨110⟩, with its saddle at 1.33 eV (1.61). The potential's own energies, on structures that it relaxed and DFT didn't, give 1.61 eV in this supercell. Taken as they stand, DFT's give a path in all three directions at 1.33 eV. That figure fails a check, so it may be far off, and doesn't count as a value. The potential's own figures are also in doubt, since the top of a hop that may decide the barrier changes from 1.61 to 0.91 eV between supercells of 54 and 324 atoms. So large a fall of the potential's barrier probably isn't an effect of the cell's size. In 16 of 18 such falls that we tested, the saddle had slid off as it was relaxed again in the larger cell. Within one search, any second potential only recalculates the energies, with no atom moved, and its figures aren't given here."]}, "run_times": {"this_calculation": ["The learned potential PET-MAD, relaxations and nudged elastic bands for a vacancy's hops (53 atoms, at least 2 paths, minima and saddles relaxed again with 323 atoms): 3.2 min on 16 vCPUs (AMD EPYC).", "The learned potential PET-MAD, finite-difference Hessian to precondition DFT's steps, 2 runs (53 atoms): 45 to 46 s each on 4 vCPUs (AMD EPYC).", "r²SCAN single point, 12 runs (53 atoms, 1 k-point, charged cell): 17 to 26 s each on 4 vCPUs (AMD EPYC), summing to 4.4 min.", "Together these used 75 vCPU-minutes."]}}